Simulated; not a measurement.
{"formula": "Rb2NaMgF6", "space_group": "Fm-3m", "property": "Bader charges", "method": {"name": "r²SCAN, with Bader's analysis of the density", "program": "our DFT code", "known_error": "In our tests on over 100 crystals, our DFT code's and VASP's mean charges of an element differed by 0.01 e in the median, and by about 0.3 e at most, in perchlorates, where our DFT code's match a calculation with all the electrons."}, "notes": ["A Bader charge is not an oxidation state: in a salt it's usually smaller, and in an alloy it also counts how the atoms share the space.", "Our own script averages the atoms' charges, and gives any maximum of the density on a bond between two like atoms of a non-metal or metalloid to those atoms.", "Electrons between the atoms, as in an electride, count as an atom's unless the density has a maximum there.", "The remaining notes are on the crystal's structure and ground state.", "r²SCAN can give a metal moments that are too large, or that the real one lacks, and can choose the wrong order."], "caution": "The crystal's structure or ground state is in some doubt; see the notes after the results.", "values": {"mean_charges_e": {"Rb": 0.91, "Na": 0.9, "Mg": 1.79, "F": -0.75}, "mean_basin_volumes_Å3": {"Rb": 23.7, "Na": 7.6, "Mg": 4.3, "F": 15.3}}, "structure": {"cell": {"a": 8.457}, "sites": [["Rb", "8c", 0.25, 0.25, 0.25], ["Na", "4a", 0, 0, 0], ["Mg", "4b", 0.5, 0.5, 0.5], ["F", "24e", 0.2668, 0, 0]], "relaxed_in": "r²SCAN", "starting_structure": "a calculated one from the Alexandria database"}, "ground_state": {"method": "r²SCAN", "program": "our DFT code", "energy_above_hull_meV_per_atom": 38, "magnetic_order": "ferromagnetic", "kind_of_order_is_decided_in_this_method": false}, "notes_on_the_results": {"notes": ["The remaining notes are on the crystal's structure and ground state.", "The magnetic order is undecided, since the lowest states are too close to rank with confidence.", "The crystal's carriers and moments are those of holes in its anions' p bands. A functional without exact exchange spreads such holes too far, and so can a hybrid on the same symmetric structure. A real crystal would probably trap them, on single anions or in bonds between two, and not be a magnetic metal."]}, "run_times": {"this_property": ["Our DFT code, r²SCAN single point with Bader charges (10 atoms, 864 k-points, spin-polarised): 33 s on 4 vCPUs (Intel Xeon)."]}}